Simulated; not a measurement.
{"formula": "Rb4BaPu3O12", "space_group": "R-3", "property": "Bader charges", "method": {"name": "r²SCAN+U (U = 1 eV on Pu), with Bader's analysis of the density", "program": "our DFT code", "known_error": "In our tests on over 100 crystals, our DFT code's and VASP's mean charges of an element differed by 0.01 e in the median, and by about 0.3 e at most, in perchlorates, where our DFT code's match a calculation with all the electrons."}, "notes": ["Sites are numbered by element in the order of the structure's list, and are given only where an element's atoms differ by 0.05 e or more.", "A Bader charge is not an oxidation state: in a salt it's usually smaller, and in an alloy it also counts how the atoms share the space.", "Our own script averages the atoms' charges, and gives any maximum of the density on a bond between two like atoms of a non-metal or metalloid to those atoms.", "The values leave out spin–orbit coupling.", "The remaining notes are on the crystal's structure and ground state.", "An order of f orbitals can distort a crystal far more here than it really does.", "r²SCAN+U can choose the wrong magnetic order, or give one to a crystal that really has none."], "caution": "The crystal's structure or ground state is in some doubt; see the notes after the results.", "structure": {"cell": {"a": 12.497, "c": 7.646}, "sites": [["Rb", "3a", 0, 0, 0], ["Rb", "9e", 0.5, 0, 0], ["Ba", "3b", 0, 0, 0.5], ["Pu", "9d", 0.5, 0, 0.5], ["O", "18f", 0.0108, 0.2559, 0.995], ["O", "18f", 0.0906, 0.1902, 0.6935]], "relaxed_in": "r²SCAN+U (U = 1 eV on Pu)", "starting_structure": "a calculated one from the Alexandria database"}, "values": {"mean_charges_e": {"Rb": 0.86, "Ba": 1.63, "Pu": 2.68, "O": -1.09}, "charges_of_unlike_sites_e": {"O1": -1.14, "O2": -1.04}, "mean_basin_volumes_Å3": {"Rb": 23.9, "Ba": 22.5, "Pu": 14.2, "O": 15.4}}, "ground_state": {"method": "r²SCAN+U", "program": "our DFT code", "energy_above_hull_meV_per_atom": 30, "magnetic_order": "ferromagnetic"}, "notes_on_the_results": {"notes": ["The remaining notes are on the crystal's structure and ground state.", "The crystal's relaxation began in space group Im-3m with 20 atoms in the primitive cell, and didn't keep that symmetry.", "The ground state's moments on plutonium are the spins alone, without the orbital moments that spin–orbit coupling brings. The real moments on plutonium, and their order, may be quite different, or they may vanish."]}, "run_times": {"this_property": ["Our DFT code, r²SCAN+U single point with Bader charges (20 atoms, 160 k-points, spin-polarised): 80 s on 16 vCPUs (Intel Xeon)."]}}